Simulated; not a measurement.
{"formula": "Au8InGe2", "space_group": "C2/m", "property": "optical response and colour of a metal", "method": {"name": "r²SCAN", "program": "dft", "known_error": "In our tests on 21 metals, its reflectance near 633 nm missed the measured one by 4 percentage points in the median, but by 19 to 28 in copper, TiN and AuAl₂, and in an earlier test by 38 in VN."}, "notes": ["The spectrum is that of independent particles, without local fields or spin–orbit coupling. The free electrons' damping isn't calculated, but taken as 0.1 eV. The transitions between bands are smeared by 0.1 eV, and their lifetimes, which would smooth peaks and dips, are left out.", "A reflectance is a flat surface's at normal incidence, and the colour is that of its mirror reflection in daylight. They and ε are means over polarisations. The film is free-standing and has that mean ε, and the sunlight is AM1.5G. The sphere is far smaller than the wavelength, and a value for a range is a mean over photon energy.", "r²SCAN puts the filled d bands of Au too high, so any transitions from them begin too low, in a true metal by some tenths of an eV.", "The lowest plasmon is taken as the first energy at which ε₁ rises through zero with an ε₂ under 2, or under 5 if that zero is sharp. The strongest peak of energy loss can lie far higher. Over 8 eV ε₁ often grazes zero, so the plasmon can be many eV wide, and another zero could have counted. Its energy hasn't been tested against measurement."], "caution": "The crystal's structure or ground state is in some doubt; see the notes after the results.", "values": {"unscreened_plasma_energy_of_free_electrons_eV": 5.09, "least_unscreened_plasma_energy_over_polarisations_eV": 4.87, "polarisation_of_plasmon_and_onset": "none, as they are those of the mean ε", "lowest_plasmon_eV": 10.67, "interband_onset_eV": null, "reflectance_percent": {"450 nm": 69, "550 nm": 71, "633 nm": 72, "650 nm": 73}, "permittivity_at_633_nm": {"ε1": -17, "ε2": 22}, "interband_ε2": {"0.5 eV": 134, "0.75 eV": 90, "1 eV": 69, "1.25 eV": 51, "1.5 eV": 35, "2 eV": 21, "3 eV": 9.6, "5 eV": 5.4}, "plasmonic_quality_−ε1/ε2_at_633_nm": 0.78, "colour_CIELAB": {"L*": 88, "a*": 0, "b*": 2, "C*": 2}, "sunlight_absorbed_by_an_opaque_piece_percent": 26, "daylight_through_a_10_nm_film_percent": 20, "width_of_hyperbolic_range_eV": 0.0, "absorption_of_a_small_sphere_in_water_um2_per_um3": {"400 to 700 nm": 14, "700 to 1350 nm": 2.6}, "mean_interband_ε2_from_800_to_2500_nm": 71}, "structure": {"cell": {"a": 18.298, "b": 3.467, "c": 6.751, "beta": 109.69}, "sites": [["Au", "4i", 0.0867, 0, 0.4222], ["Au", "4i", 0.1892, 0, 0.8695], ["Au", "4i", 0.3541, 0, 0.8462], ["Au", "4i", 0.4516, 0, 0.2762], ["In", "2a", 0, 0, 0], ["Ge", "4i", 0.2946, 0, 0.4114]], "relaxed_in": "r²SCAN", "starting_structure": "a calculated one from the Alexandria database"}, "ground_state": {"method": "r²SCAN", "program": "dft", "energy_above_hull_meV_per_atom": 94, "magnetic_order": "none"}, "notes_on_the_results": {"notes": ["The free electrons' plasma energy is 5.09 eV (5.3 at 54° from a, 5.1 along b and 4.9 at 34° from c). With the transitions between bands, the lowest plasmon lies at 10.67 eV, where the mean ε₁ rises through zero and ε₂, with the free electrons' part, is 1.9.", "The mean ε₂ of the transitions between bands is already over 1 at 0.3 eV, the lowest energy that is looked at, so no onset is given. A clear window, in which it stays under 1 just above the plasmon, is looked for only where the plasmon lies under 5 eV.", "At 633 nm, depending on the polarisation, the reflectance runs from 69 to 77%, a contrast of 8 points.", "The absorption of a small sphere of it in water has no strong, clear peak between 0.5 and 5 eV, but rises to 93 μm² per μm³ by 5 eV. The sphere's plasmon needs ε₁ near −3.5 and a small ε₂.", "The remaining notes are on the crystal's structure and ground state.", "Started from a learned potential's guess instead, DFT relaxes the crystal into another form, with space group C2/m and 20.03 Å³ per atom, which is 17 meV per atom lower, and which the energy above the hull doesn't count."]}, "run_times": {"this_property": ["r²SCAN single point with independent-particle optics (11 atoms, 320 k-points, 160-point k-mesh for the optics, 158 bands, k·p interpolation between the k-points): 84 s on 16 vCPUs (Intel Xeon)."]}}